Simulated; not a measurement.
{"formula": "FeHfF6", "space_group": "Immm", "property": "pair of antisites", "of": {"defect": "Fe and Hf on each other's sites", "charge": 0}, "method": {"name": "r²SCAN+U (U = 2.5 eV on Fe) supercell, relaxed in a fixed cell", "program": "dft", "known_error": "It wasn't checked against measurement; in our tests larger cells changed it by up to 0.52 eV, and may change it by more where the two atoms aren't neighbours or leave their sites."}, "notes": ["Only the neutral defect was calculated, though in a crystal with a gap a charged one may cost less.", "The values leave out spin–orbit coupling.", "The remaining notes are on the crystal's structure and ground state.", "In our tests on five chlorides and bromides, the gap in r²SCAN with a U was up to 1.5 eV too narrow. We have tested no fluoride, whose gap may be several eV too narrow.", "r²SCAN+U can choose the wrong magnetic order, or give one to a crystal that really has none.", "With a U, an order of the d orbitals can distort a crystal far more than it really does."], "caution": "Some of these results are doubtful; see the notes after them.", "structure": {"cell": {"a": 5.663, "b": 5.811, "c": 8.167}, "sites": [["Fe", "2a", 0, 0, 0], ["Hf", "2c", 0.5, 0.5, 0], ["F", "4i", 0, 0, 0.2558], ["F", "8n", 0.2501, 0.2562, 0]], "relaxed_in": "r²SCAN+U (U = 2.5 eV on Fe)", "starting_structure": "a calculated one from the Materials Cloud three-dimensional crystals database, as copied in the data set Massive Atomic Diversity"}, "values": {"energy_to_exchange_two_nearby_atoms_eV": null}, "ground_state": {"method": "r²SCAN+U", "program": "dft", "energy_above_hull_meV_per_atom": 17, "magnetic_order": "antiferromagnetic"}, "notes_on_the_results": {"notes": ["Those differ slightly, which adds to the error of any difference between the runs, and can by itself fail a check.", "Its energy isn't settled. It changes how the orbitals are filled over 5.8 Å away, so the supercell has left the crystal's state. In a supercell of 64 atoms that repeats every 11.3 Å, the calculation gave 2.33 eV for the exchange of Fe–Hf (4.06 Å). The swap is set against the supercell relaxed without it, which lies 0.05 eV under the undistorted crystal. A lone swap's energy in this crystal may be very different, so nothing here counts as a value. A learned potential (PET-OMat) gave DFT its first guess.", "The remaining notes are on the crystal's structure and ground state.", "The crystal's relaxation began in space group Fm-3m with 8 atoms in the primitive cell, and didn't keep that symmetry."]}, "run_times": {"this_property": ["The learned potential PET-OMat, relaxations of a supercell with an antisite pair (64 atoms, 2 defect positions): 2.0 min on 16 vCPUs (AMD EPYC).", "r²SCAN+U relaxation in a fixed cell, with its SCF unconverged, 2 runs (64 atoms, 8 k-points, spin-polarised): 12 min each on 16 vCPUs (AMD EPYC).", "r²SCAN+U relaxation in a fixed cell, 2 runs (64 atoms, 8 k-points, spin-polarised): 51 min (9 steps) and 73 min (14 steps) on 32 vCPUs (AMD EPYC).", "r²SCAN+U single point, 4 runs (64 atoms, 8 k-points, spin-polarised): 29 to 38 min each on 16 vCPUs (AMD EPYC), summing to 2.1 h.", "r²SCAN+U relaxation in a fixed cell, 3 runs (64 atoms, 8 k-points, spin-polarised): from 5.7 min (8 steps) to 9.4 min (12 steps) on 16 vCPUs (AMD EPYC), summing to 23 min.", "r²SCAN+U single point, 5 runs (spin-polarised): from 12 s (16 atoms, 64 k-points) to 3.0 min (64 atoms, 16 k-points) on 16 vCPUs (AMD EPYC), summing to 7.3 min.", "r²SCAN+U single point (16 atoms, 32 k-points, spin-polarised): 17 s on 4 vCPUs (AMD EPYC).", "Together these used 114 vCPU-hours.", "Its runs, timed or not, include those on the perfect crystal."]}}